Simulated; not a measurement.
{"formula": "NaCe2(PO4)3", "space_group": "Cc", "property": "electric field gradients and quadrupole couplings", "method": {"name": "r²SCAN", "program": "dft", "known_error": "In our tests on 74 crystals, 83 quadrupole couplings of various elements lay typically 10% from the measured ones, and within 25% four times in five, though small ones can be far off."}, "notes": ["The gradients are for atoms at rest. Vzz is the tensor's principal value of largest size. A coupling is the size of eQVzz/h, for the isotope's tabulated quadrupole moment Q (Stone, IAEA, INDC(NDS)-0833, 2021). A site's number counts its element's sites in the structure's order.", "Spin–orbit coupling is left out, which can move the gradients at and beside Ce. In our tests it moved some heavy elements' by next to nothing, and Bi's in Bi₂Se₃ by over half.", "The remaining notes are on the crystal's structure and ground state.", "The gap in r²SCAN is typically 20 to 30% too narrow, by our tests."], "caution": "Some of these results are doubtful; see the notes after them.", "structure": {"cell": {"a": 17.28, "b": 6.702, "c": 8.036, "beta": 101.2}, "sites": [["Na", "4a", -0.0038, 0.11, -0.0114], ["Ce", "4a", 0.1109, 0.4011, 0.6588], ["Ce", "4a", 0.3058, 0.091, 0.5831], ["P", "4a", 0.1466, 0.09, 0.3113], ["P", "4a", 0.2677, 0.4139, 0.9355], ["P", "4a", 0.4603, 0.0998, 0.8567], ["O", "4a", 0.027, 0.4436, 0.8685], ["O", "4a", 0.0931, 0.0932, 0.7827], ["O", "4a", 0.1091, 0.2588, 0.1954], ["O", "4a", 0.1592, 0.1492, 0.5013], ["O", "4a", 0.1807, 0.4561, 0.9493], ["O", "4a", 0.2319, 0.0464, 0.2932], ["O", "4a", 0.2554, 0.3494, 0.7463], ["O", "4a", 0.3024, 0.2453, 0.0534], ["O", "4a", 0.3183, 0.3985, 0.4632], ["O", "4a", 0.3822, 0.0057, 0.3696], ["O", "4a", 0.4395, 0.1994, 0.682], ["O", "4a", 0.4905, 0.2442, 0.003]], "relaxed_in": "r²SCAN", "starting_structure": "a guess, made by putting other elements into another crystal's structure, and relaxing or resizing it with learned potentials"}, "values": {"sites": {"Na": {"Vzz_1e21_V_per_m2": 1.01, "asymmetry": 0.47, "Vzz_axis": "at 89° to its shortest bond (to O)", "isotope": "23Na", "quadrupole_coupling_size_MHz": 2.54, "highest_NQR_line_MHz": 1.31}, "Ce1": {"Vzz_1e21_V_per_m2": 15.1, "asymmetry": 0.76}, "Ce2": {"Vzz_1e21_V_per_m2": -11.1, "asymmetry": 0.95}, "P1": {"Vzz_1e21_V_per_m2": 1.84, "asymmetry": 0.26}, "P2": {"Vzz_1e21_V_per_m2": 2.2, "asymmetry": 0.78}, "P3": {"Vzz_1e21_V_per_m2": -1.65, "asymmetry": 0.29}, "O1": {"Vzz_1e21_V_per_m2": 6.56, "asymmetry": 0.39, "isotope": "17O", "quadrupole_coupling_size_MHz": 4.06, "highest_NQR_line_MHz": 1.18}, "O2": {"Vzz_1e21_V_per_m2": 7.71, "asymmetry": 0.39, "isotope": "17O", "quadrupole_coupling_size_MHz": 4.77, "highest_NQR_line_MHz": 1.39}, "O3": {"Vzz_1e21_V_per_m2": 8.23, "asymmetry": 0.11, "isotope": "17O", "quadrupole_coupling_size_MHz": 5.1, "highest_NQR_line_MHz": 1.53}, "O4": {"Vzz_1e21_V_per_m2": 7.26, "asymmetry": 0.61, "isotope": "17O", "quadrupole_coupling_size_MHz": 4.49, "highest_NQR_line_MHz": 1.27}, "O5": {"Vzz_1e21_V_per_m2": 7.31, "asymmetry": 0.7, "isotope": "17O", "quadrupole_coupling_size_MHz": 4.53, "highest_NQR_line_MHz": 1.26}, "O6": {"Vzz_1e21_V_per_m2": 7.55, "asymmetry": 0.63, "isotope": "17O", "quadrupole_coupling_size_MHz": 4.67, "highest_NQR_line_MHz": 1.32}, "O7": {"Vzz_1e21_V_per_m2": 7.2, "asymmetry": 0.71, "isotope": "17O", "quadrupole_coupling_size_MHz": 4.46, "highest_NQR_line_MHz": 1.24}, "O8": {"Vzz_1e21_V_per_m2": 8.3, "asymmetry": 0.14, "isotope": "17O", "quadrupole_coupling_size_MHz": 5.14, "highest_NQR_line_MHz": 1.54}, "O9": {"Vzz_1e21_V_per_m2": 8.11, "asymmetry": 0.37, "isotope": "17O", "quadrupole_coupling_size_MHz": 5.02, "highest_NQR_line_MHz": 1.47}, "O10": {"Vzz_1e21_V_per_m2": 7.06, "asymmetry": 0.45, "isotope": "17O", "quadrupole_coupling_size_MHz": 4.37, "highest_NQR_line_MHz": 1.26}, "O11": {"Vzz_1e21_V_per_m2": 6.57, "asymmetry": 0.17, "isotope": "17O", "quadrupole_coupling_size_MHz": 4.07, "highest_NQR_line_MHz": 1.21}, "O12": {"Vzz_1e21_V_per_m2": 6.65, "asymmetry": 0.26, "isotope": "17O", "quadrupole_coupling_size_MHz": 4.11, "highest_NQR_line_MHz": 1.22}}}, "ground_state": {"method": "r²SCAN", "program": "dft", "energy_above_hull_meV_per_atom": 0, "magnetic_order": "none"}, "notes_on_the_results": {"notes": ["Where the asymmetry is near 1, Vzz's sign and axis say little."]}, "run_times": {"this_property": ["r²SCAN single point with electric field gradients (36 atoms, 100 k-points): 72 s on 16 vCPUs (Intel Xeon)."]}}